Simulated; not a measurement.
{"material": "amorphous Hf₅₁Al₄₉ oxynitride with 14% N", "nominal_atomic_percent": {"Al": 18.56, "Hf": 19.32, "N": 8.7, "O": 53.43}, "how_its_cells_were_made": "The learned potential PET-MAD-S 1.6 cooled 6 melts of about 102 atoms (starting temperature 4100 to 4400 K) at 90 to 97 K/ps, with its pressure corrected to DFT's, to 45% of their starting temperature, and then to 300 K in a few ps. VASP, in r²SCAN+rVV10 without spin, then relaxed each glass's atoms and volume at 0 K. Springs kept the hot anions from pairing. So fast a quench leaves more disorder than a real glass has, and the composition may really crystallise or unmix.", "cell": "Number 5 of 6. One cell's values scatter about the glass's.", "atoms_in_the_cell": {"Al": 18, "Hf": 19, "N": 8, "O": 53}, "structure": {"method": "A learned potential's quench, last relaxed in r²SCAN+rVV10 by our DFT code.", "cubic_cell_side_angstrom": 10.447, "positions_angstrom": {"Al": [[1.63, 0.04, 10.44], [5.51, 10.04, 6.91], [8.53, 1.93, 5.54], [1.73, 0.77, 3.17], [6.86, 8.76, 0.97], [10.3, 8.02, 10.12], [5.79, 1.11, 4.08], [8.28, 0.29, 7.91], [9.88, 4.38, 3.97], [5.37, 3.25, 1.39], [2.09, 6.21, 5.33], [4.31, 0.26, 1.31], [0.92, 1.0, 7.33], [8.84, 0.34, 0.08], [2.28, 8.23, 3.53], [5.96, 2.45, 7.54], [5.07, 4.15, 4.41], [2.59, 7.5, 1.0]], "Hf": [[7.69, 7.78, 8.35], [5.6, 5.46, 9.62], [9.71, 8.97, 2.57], [7.69, 4.75, 6.86], [2.57, 6.21, 8.62], [3.13, 2.6, 5.93], [4.72, 6.46, 6.3], [2.37, 4.17, 3.06], [10.06, 8.12, 6.44], [8.24, 3.41, 10.03], [8.36, 1.45, 2.7], [4.35, 8.74, 9.16], [3.01, 2.89, 9.72], [0.32, 4.39, 7.41], [5.07, 8.55, 3.7], [2.72, 9.29, 6.15], [7.65, 6.95, 4.43], [7.87, 6.04, 1.38], [0.89, 4.88, 0.66]], "N": [[1.58, 4.37, 9.14], [6.86, 7.14, 10.27], [3.39, 7.67, 7.42], [8.1, 10.05, 1.66], [6.79, 4.37, 0.73], [3.48, 4.74, 5.28], [6.76, 7.66, 2.66], [3.55, 7.42, 4.73]], "O": [[6.59, 3.71, 8.61], [8.47, 9.26, 6.94], [0.88, 9.55, 7.19], [1.63, 1.22, 9.11], [9.56, 1.2, 6.81], [0.34, 4.06, 2.43], [8.48, 6.71, 6.43], [2.47, 0.5, 1.52], [5.97, 8.68, 7.89], [9.76, 7.56, 8.53], [5.33, 9.55, 0.36], [4.34, 4.18, 0.01], [6.07, 7.76, 5.37], [9.04, 2.11, 0.96], [10.45, 9.81, 0.08], [2.29, 2.29, 3.91], [8.57, 5.5, 3.32], [4.58, 1.81, 0.54], [9.43, 4.41, 5.81], [1.19, 6.13, 6.96], [3.95, 10.14, 7.77], [6.33, 5.17, 5.16], [9.18, 8.29, 4.39], [2.31, 5.84, 1.81], [1.14, 8.23, 2.19], [4.99, 2.44, 4.98], [1.27, 2.81, 6.86], [2.14, 3.25, 1.04], [1.05, 5.14, 4.41], [4.17, 5.23, 8.0], [8.56, 1.52, 9.17], [1.26, 6.91, 10.23], [6.46, 2.23, 2.62], [9.03, 4.36, 8.36], [7.24, 2.88, 6.31], [8.05, 9.57, 9.42], [3.66, 8.22, 2.25], [6.57, 0.81, 7.54], [9.32, 7.55, 1.07], [7.5, 0.81, 4.57], [4.5, 4.06, 2.75], [9.25, 2.67, 4.1], [4.2, 2.52, 7.69], [1.2, 7.87, 5.12], [5.08, 0.02, 2.86], [3.92, 6.88, 10.11], [6.46, 6.14, 7.78], [5.0, 10.13, 5.27], [2.44, 9.89, 4.09], [9.33, 4.97, 0.36], [2.63, 9.08, 10.2], [2.3, 0.82, 6.2], [10.42, 0.38, 3.0]]}}, "density": {"method": "The volume that VASP's r²SCAN+rVV10 gave after the learned potential's quench.", "known_error": "It was 4% from the measured density (root mean square) in 45 oxide glasses and dense films.", "g_per_cm3": 7.04}, "thermal_conductivity": {"method": "Calculated by the harmonic theory of Allen and Feldman, in r²SCAN+rVV10 without spin, by our plane-wave PAW DFT code. That relaxed the cell's atoms again at its volume, to 0.003 eV/Å, and found its force constants by perturbation theory, at 500 eV and Γ. They were interpolated to 4×4×4 wavevectors, with the long-ranged forces of the Born charges. A mode's diffusivity sums its couplings to the others by the heat flux, and we gave that sum's delta function a Gaussian's standard deviation of 1.4 meV, which is four spacings of the lower half of the modes. The modes have Bose–Einstein statistics, and the structure is frozen at every temperature. Anharmonicity, the long free paths of sound waves, any electrons' heat and a film's interfaces are left out.", "known_error": "It usually reads low, and it failed its check on films. For about 55 bulk oxide glasses at room temperature, it gave a median 0.8 of the measured value, and 0.65 to 1.1 for eight in ten. About a quarter of those were measured as diffusivities, which we multiplied by our own heat capacities. For 19 oxide and nitride films the median was 0.8 too, but that range was 0.5 to 1.6, and it predicted the changes between one laboratory's films no better than assuming none. In–Zn and In–Ga–Zn oxides read 0.45 to 0.75, and no oxide of Hf or Zr could be checked. Other temperatures are nearly unchecked, and the cold values can be much lower still, as Si₃N₄'s was at 100 K.", "at_300_k_w_per_m_k": 0.842, "along_x_y_and_z_at_300_k_w_per_m_k": [0.843, 0.789, 0.894], "by_temperature_w_per_m_k": {"100 K": 0.344, "150 K": 0.513, "200 K": 0.654, "250 K": 0.762, "300 K": 0.842, "400 K": 0.947, "500 K": 1.01, "600 K": 1.04}}, "dielectric_response": {"method": "Perturbation theory in r²SCAN+rVV10 by our DFT code, on a shifted 2×2×2 mesh, with the ions' part from the harmonic modes at Γ. One soft mode can dominate that part in a cell.", "known_error": "These weren't themselves checked against measurements. In 356 oxide cells both constants were a median 2% above those of a method in VASP, whose static constant erred by about 25% against measured oxides. That one was 1.6 to 1.8 times too high for five of nine films with much La or Zr, and only 0.4 to 0.6 of the four highest measured constants, those of Nb₂O₅, SrTa₂O₆, LaLuO₃ and a bismuth borate.", "electronic_dielectric_constant": 4.04, "static_dielectric_constant": 15.0, "mean_born_charges_e": {"Al": 3.0, "Hf": 4.68, "N": -2.83, "O": -2.27}}, "run_times": ["r²SCAN+rVV10 relaxation, perturbation theory with a field and Allen–Feldman sums in our DFT code (98 atoms): 513 s on 16 vCPUs (AMD EPYC)."]}